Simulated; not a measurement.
{"material": "TaRu on 4H-SiC(0001)", "family": "contacts to silicon carbide", "design": {"semiconductor": "4H-SiC", "face": "(0001)", "contact": "TaRu"}, "name": "TaRu on 4H-SiC(0001)", "semiconductor": "4H-SiC", "semiconductor_face": "(0001)", "contact": "TaRu", "contact_structure": "relaxed from COD 1523017", "contact_space_group": "P4/mmm", "spin": "none, so any magnetic order is left out", "terminating_element": null, "segregated_element": null, "method": "Periodic cells of alternating semiconductor and contact, each with two interfaces and its own orientation of the contact, which takes the strain. The learned potential PET-MAD chose each cell's endings and arrangement. Our DFT code then relaxed all but the semiconductor's middle in r²SCAN (PAW, 480 eV). A barrier joins r²SCAN's Fermi level to the bulk's HSE06 band edges through the electrostatic potential in that middle, with spin–orbit coupling in the valence edge. It is the named face's, and the interface energy is the mean of that face's and the opposite one's. The interface energy is against the bulk semiconductor and the strained contact, whose strain energy is the learned potential's, at the chemical potentials given, which are in the middle of any range that is left free, and against the pure element for any added atoms. That with no reservoir has each cell at the potentials that favour it least, of those that the two crystals allow. A relaxation has settled once its forces are under 0.12 eV/Å and the next step promises under 0.03 eV, or once they are under 0.35 eV/Å and two steps have gained under 0.03 eV.", "check_against_measurements": {"summary": "This method failed its comparison with measurements on such contacts. Against 8 published barriers of cleanly laid or reacted contacts on bare 6H-SiC, it was 0.39 eV off (root mean square), and 0.18 eV too high on average. Seven more, on oxygen-covered 3C-SiC, were 0.71 eV too low. Over all 15, the difference between two contacts was 0.51 eV off, which is worse than the 0.41 eV of predicting none, and had the right sign in only 12 of 23 pairs that differ by 0.2 eV or more. Most compounds, and interface energies, are unchecked. The calculated gaps are 0.11 to 0.14 eV under the measured ones in Hara's thesis (Kyoto University). So these values are this method's, and aren't known to be a real contact's.", "properties": {}}, "notes": ["on this polar face the barrier is rough, as the potential's slope in the semiconductor's middle is followed in a straight line to the face", "every interface is clean and at 0 K; the search lets the outer 3 to 4 Å of each crystal mix, which for a reactive metal can take up most or all of the contact, as that may be only 11 Å thick", "the search is short and can miss the lowest arrangement, and the barriers have no image lowering or band bending", "the k-mesh is shifted to leave out the zone's centre, so states at a band's very edge aren't sampled; a negative barrier means that the Fermi level lies in the band, and its size is rough", "VASP supplied the band edges' small steps from the k-mesh to the true extrema, and the spin–orbit shift", "the search could add or remove outer atoms, so the element that meets the contact needn't be the one that usually ends this face"], "caution": "Some of these results are doubtful; see the notes after them.", "electron_barrier_eV": 1.05, "hole_barrier_eV": 2.08, "hse06_band_gap_eV": 3.14, "interface_energy_J_per_m2": 1.21, "interface_energy_with_no_reservoir_J_per_m2": 1.54, "values_are": "means over the cells", "cells_without_a_result": 0, "barrier_standard_error_eV": 0.14, "barrier_standard_error_is": "from the 0.27 eV by which such a contact's cells usually scatter", "chemical_potentials_against_the_elements_eV": {"Si": -0.36, "C": -0.36, "Ta": -0.35, "Ru": -0.35}, "cells": [{"contact_face": "(110)", "contact_strains_percent": [1.2, -2.9], "area_angstrom2": 57.4, "formula": "C63Ru28Si71Ta26", "electron_barrier_eV": 0.99, "hole_barrier_eV": 2.14, "interface_energy_J_per_m2": 1.03, "rough_electron_barrier_at_the_opposite_face_eV": 1.04, "k_mesh": [6, 4, 1], "largest_force_eV_per_angstrom": 0.111, "relaxation_settled": true, "thickest_mixed_layer_angstrom": 0.7, "contact_atoms": 54, "contact_atoms_over_3.6_angstrom_from_the_semiconductors": 36, "structure_from_the_learned_potential": {"lattice_angstrom": [[0.0, 5.327, 0.0], [-10.765, -2.664, 0.0], [0.037, 0.476, 39.917]], "species": ["Ru", "Ru", "Ru", "Ta", "Ru", "Ta", "Ta", "Ta", "Ta", "Ta", "Ta", "Ru", "Ru", "Ru", "Ru", "Si", "Si", "Si", "Si", "Si", "Si", "Si", "C", "C", "C", "C", "C", "C", "C", "Si", "Si", "Si", "Si", "Si", "Si", "Si", "C", "C", "C", "C", "C", "C", "C", "Si", "Si", "Si", "Si", "Si", "Si", "Si", "C", "C", "C", "C", "C", "C", "C", "Si", "Si", "Si", "Si", "Si", "Si", "Si", "C", "C", "C", "C", "C", "C", "C", "Si", "Si", "Si", "Si", "Si", "Si", "Si", "C", "C", "C", "C", "C", "C", "C", "Si", "Si", "Si", "Si", "Si", "Si", "Si", "C", "C", "C", "C", "C", "C", "C", "Si", "Si", "Si", "Si", "Si", "Si", "Si", "C", "C", "C", "C", "C", "C", "C", "Si", "Si", "Si", "Si", "Si", "Si", "Si", "C", "C", "C", "C", "C", "C", "C", "Si", "Si", "Si", "Si", "Si", "Si", "Si", "C", "C", "C", "C", "C", "C", "C", "Si", "Si", "Si", "Si", "Si", "Si", "Si", "Ru", "Ta", "Ta", "Ru", "Ta", "Ru", "Ru", "Si", "Ta", "Ru", "Ru", "Ta", "Ta", "Ru", "Ta", "Ru", "Ru", "Ru", "Ru", "Ru", "Ta", "Ta", "Ta", "Ta", "Ru", "Ru", "Ru", "Ru", "Ta", "Ta", "Ta", "Ta", "Ru", "Ru", "Ru", "Ru", "Ta", "Ta", "Ta", "Ta"], "cartesian_positions_angstrom": [[-7.751, -0.985, -16.63], [-2.108, 3.257, -16.468], [-10.344, 2.617, -16.378], [-2.408, 0.587, -16.313], [-5.227, 0.733, -16.288], [-4.871, 3.371, -16.14], [-10.298, -0.04, -16.154], [-7.697, 1.753, -16.078], [-7.554, -0.844, -14.217], [-1.408, 4.337, -14.184], [-3.298, 1.832, -14.107], [-9.254, 1.658, -13.859], [-4.592, -0.651, -13.82], [-10.753, -1.071, -13.856], [-6.161, 1.849, -13.82], [-1.564, 2.518, -12.296], [-7.761, 2.668, -12.289], [-9.233, -0.109, -12.303], [-2.9, 0.051, -12.266], [-4.679, 2.855, -12.266], [-6.165, 0.091, -12.239], [-0.029, 5.201, -12.221], [-7.703, 2.657, -10.402], [-1.535, 2.644, -10.398], [-9.234, -0.023, -10.41], [-4.622, 2.695, -10.393], [-3.06, -0.002, -10.386], [-6.152, 0.017, -10.376], [-10.763, 2.64, -10.366], [-3.079, 1.779, -9.773], [-7.695, -0.894, -9.77], [-10.767, -0.904, -9.763], [-6.156, 1.795, -9.763], [-9.225, 1.753, -9.763], [-1.538, 4.419, -9.755], [-4.606, -0.869, -9.756], [-3.08, 1.778, -7.886], [-7.69, -0.89, -7.886], [-10.766, -0.896, -7.882], [-9.226, 1.765, -7.882], [-6.153, 1.782, -7.882], [-1.539, 4.43, -7.876], [-4.613, -0.882, -7.876], [-1.542, 0.883, -7.243], [-9.226, -1.783, -7.243], [-7.687, 0.885, -7.24], [-4.614, 0.893, -7.239], [-10.765, 0.88, -7.238], [-6.152, 3.555, -7.24], [-3.078, 3.55, -7.237], [-1.539, 0.886, -5.353], [-9.226, -1.779, -5.353], [-10.764, 0.884, -5.351], [-6.152, 3.552, -5.351], [-7.688, 0.887, -5.352], [-3.076, 3.551, -5.349], [-4.613, 0.89, -5.351], [-10.765, -0.892, -4.722], [-7.69, -0.889, -4.722], [-9.228, 1.773, -4.722], [-4.614, -0.887, -4.722], [-6.151, 1.776, -4.722], [-1.537, 4.438, -4.722], [-3.076, 1.776, -4.721], [-10.765, -0.888, -2.836], [-7.69, -0.888, -2.836], [-9.227, 1.776, -2.836], [-4.614, -0.888, -2.836], [-6.152, 1.776, -2.836], [-1.538, 4.44, -2.836], [-3.076, 1.776, -2.836], [-9.227, 0.0, -2.205], [-6.152, 0.0, -2.205], [-7.69, 2.664, -2.205], [-3.076, 0.0, -2.205], [-4.614, 2.664, -2.205], [0.0, 0.0, -2.205], [-1.538, 2.664, -2.205], [-9.227, 0.0, -0.312], [-6.152, 0.0, -0.312], [-7.69, 2.664, -0.312], [-3.076, 0.0, -0.312], [-4.614, 2.664, -0.312], [0.0, 0.0, -0.312], [-1.538, 2.664, -0.312], [-10.765, -0.888, 0.312], [-7.69, -0.888, 0.312], [-9.227, 1.776, 0.312], [-4.614, -0.888, 0.312], [-6.152, 1.776, 0.312], [-1.538, 4.44, 0.312], [-3.076, 1.776, 0.312], [-10.765, -0.888, 2.199], [-7.69, -0.888, 2.199], [-9.227, 1.776, 2.199], [-4.614, -0.888, 2.199], [-6.152, 1.776, 2.199], [-1.538, 4.44, 2.199], [-3.076, 1.776, 2.199], [-1.538, 0.888, 2.83], [-9.227, -1.776, 2.83], [-10.765, 0.888, 2.83], [-6.152, 3.552, 2.83], [-7.69, 0.888, 2.83], [-3.076, 3.552, 2.83], [-4.614, 0.888, 2.83], [-1.537, 0.89, 4.728], [-9.224, -1.774, 4.733], [-10.763, 0.884, 4.726], [-6.154, 3.549, 4.73], [-7.687, 0.893, 4.734], [-3.079, 3.56, 4.728], [-4.614, 0.89, 4.731], [-10.764, -0.892, 5.35], [-7.683, -0.881, 5.35], [-9.232, 1.776, 5.349], [-4.626, -0.886, 5.347], [-6.147, 1.775, 5.359], [-1.531, 4.438, 5.338], [-3.075, 1.786, 5.337], [-3.071, 1.792, 7.228], [-1.529, 4.432, 7.233], [-9.24, 1.771, 7.245], [-7.677, -0.874, 7.246], [-10.764, -0.901, 7.252], [-4.632, -0.882, 7.249], [-6.141, 1.782, 7.27], [-3.076, 0.003, 7.79], [-7.701, 2.67, 7.842], [-1.528, 2.66, 7.86], [-9.223, -0.011, 7.864], [-4.598, 2.678, 7.885], [-0.006, 5.32, 7.893], [-6.157, 0.018, 7.916], [-3.083, -0.006, 9.635], [-7.725, 2.661, 9.696], [-9.209, -0.038, 9.751], [-1.531, 2.641, 9.772], [-4.585, 2.69, 9.824], [-0.02, 5.3, 9.851], [-6.162, 0.043, 9.898], [-3.036, 1.688, 10.371], [-1.631, 4.427, 10.378], [-10.721, -0.881, 10.409], [-4.559, -0.816, 10.413], [-9.202, 1.723, 10.431], [-6.193, 1.912, 10.438], [-7.702, -0.952, 10.45], [-1.386, 2.698, 12.173], [-4.066, 2.832, 12.465], [-6.148, 0.173, 12.489], [-3.196, 0.205, 12.5], [-0.446, 0.075, 12.524], [-6.628, 2.94, 12.677], [-8.924, 1.174, 12.772], [-8.843, -1.388, 12.798], [-10.479, 0.167, 14.496], [-2.018, 4.024, 14.638], [-5.156, 1.328, 14.693], [-2.431, 1.406, 14.629], [-4.821, 4.03, 14.727], [-7.658, -0.622, 14.834], [-7.676, 2.01, 14.81], [-10.184, -2.408, 14.882], [-0.856, 2.094, 16.919], [-9.004, 1.134, 16.984], [-3.384, 0.141, 16.924], [-6.466, 2.871, 16.992], [-0.908, 4.74, 16.894], [-8.977, -1.445, 16.992], [-3.65, 2.796, 16.909], [-6.077, 0.16, 16.946], [-10.328, -2.285, 19.139], [-7.636, -0.591, 19.171], [-2.049, 3.878, 19.159], [-5.13, 1.244, 19.155], [-10.332, 0.367, 19.186], [-7.638, 2.077, 19.171], [-2.404, 1.264, 19.18], [-4.783, -1.47, 19.17], [-9.006, 1.313, 21.354], [-6.333, 3.014, 21.368], [-0.708, 2.227, 21.359], [-3.809, -0.347, 21.387], [-9.024, -1.433, 21.37], [-6.265, 0.391, 21.407], [-1.041, 4.938, 21.396], [-3.571, 2.33, 21.477]]}, "structure_relaxed_in_r2scan": {"lattice_angstrom": [[0.0, 5.327, 0.0], [-10.765, -2.664, 0.0], [0.154, 0.458, 39.863]], "species": ["Ru", "Ru", "Ru", "Ta", "Ru", "Ta", "Ta", "Ta", "Ta", "Ta", "Ta", "Ru", "Ru", "Ru", "Ru", "Si", "Si", "Si", "Si", "Si", "Si", "Si", "C", "C", "C", "C", "C", "C", "C", "Si", "Si", "Si", "Si", "Si", "Si", "Si", "C", "C", "C", "C", "C", "C", "C", "Si", "Si", "Si", "Si", "Si", "Si", "Si", "C", "C", "C", "C", "C", "C", "C", "Si", "Si", "Si", "Si", "Si", "Si", "Si", "C", "C", "C", "C", "C", "C", "C", "Si", "Si", "Si", "Si", "Si", "Si", "Si", "C", "C", "C", "C", "C", "C", "C", "Si", "Si", "Si", "Si", "Si", "Si", "Si", "C", "C", "C", "C", "C", "C", "C", "Si", "Si", "Si", "Si", "Si", "Si", "Si", "C", "C", "C", "C", "C", "C", "C", "Si", "Si", "Si", "Si", "Si", "Si", "Si", "C", "C", "C", "C", "C", "C", "C", "Si", "Si", "Si", "Si", "Si", "Si", "Si", "C", "C", "C", "C", "C", "C", "C", "Si", "Si", "Si", "Si", "Si", "Si", "Si", "Ru", "Ta", "Ta", "Ru", "Ta", "Ru", "Ru", "Si", "Ta", "Ru", "Ru", "Ta", "Ta", "Ru", "Ta", "Ru", "Ru", "Ru", "Ru", "Ru", "Ta", "Ta", "Ta", "Ta", "Ru", "Ru", "Ru", "Ru", "Ta", "Ta", "Ta", "Ta", "Ru", "Ru", "Ru", "Ru", "Ta", "Ta", "Ta", "Ta"], "cartesian_positions_angstrom": [[-7.822, -1.004, -16.596], [-2.164, 3.231, -16.378], [-10.374, 2.555, -16.341], [-2.423, 0.57, -16.324], [-5.285, 0.707, -16.228], [-4.946, 3.344, -16.169], [-10.321, -0.08, -16.159], [-7.733, 1.733, -16.086], [-7.505, -0.808, -14.213], [-1.411, 4.369, -14.163], [-3.286, 1.861, -14.118], [-9.248, 1.671, -13.808], [-4.575, -0.651, -13.789], [-10.815, -1.118, -13.818], [-6.182, 1.809, -13.765], [-1.58, 2.564, -12.29], [-7.752, 2.692, -12.28], [-9.257, -0.129, -12.317], [-2.936, 0.07, -12.264], [-4.668, 2.839, -12.263], [-6.122, 0.078, -12.225], [-0.02, 5.19, -12.215], [-7.701, 2.667, -10.39], [-1.535, 2.65, -10.392], [-9.233, -0.024, -10.412], [-4.62, 2.696, -10.383], [-3.057, 0.012, -10.378], [-6.147, 0.014, -10.365], [-10.766, 2.637, -10.358], [-3.077, 1.788, -9.769], [-7.698, -0.889, -9.769], [-10.766, -0.902, -9.769], [-6.156, 1.796, -9.766], [-9.224, 1.754, -9.77], [-1.54, 4.423, -9.754], [-4.6, -0.869, -9.755], [-3.081, 1.78, -7.877], [-7.688, -0.889, -7.879], [-10.766, -0.892, -7.879], [-9.222, 1.767, -7.88], [-6.15, 1.783, -7.877], [-1.54, 4.432, -7.869], [-4.613, -0.88, -7.87], [-1.54, 0.886, -7.248], [-9.227, -1.78, -7.248], [-7.686, 0.886, -7.243], [-4.615, 0.893, -7.238], [-10.763, 0.884, -7.244], [-6.151, 3.555, -7.24], [-3.078, 3.552, -7.238], [-1.538, 0.888, -5.352], [-9.228, -1.778, -5.352], [-10.764, 0.886, -5.35], [-6.152, 3.553, -5.346], [-7.689, 0.887, -5.349], [-3.075, 3.552, -5.346], [-4.613, 0.89, -5.345], [-10.766, -0.889, -4.726], [-7.691, -0.889, -4.725], [-9.227, 1.775, -4.725], [-4.613, -0.887, -4.724], [-6.152, 1.776, -4.724], [-1.537, 4.44, -4.725], [-3.075, 1.777, -4.724], [-10.765, -0.888, -2.836], [-7.69, -0.888, -2.836], [-9.227, 1.776, -2.836], [-4.614, -0.888, -2.836], [-6.152, 1.776, -2.836], [-1.538, 4.44, -2.836], [-3.076, 1.776, -2.836], [-9.227, 0.0, -2.205], [-6.152, 0.0, -2.205], [-7.69, 2.664, -2.205], [-3.076, 0.0, -2.205], [-4.614, 2.664, -2.205], [0.0, 0.0, -2.205], [-1.538, 2.664, -2.205], [-9.227, 0.0, -0.312], [-6.152, 0.0, -0.312], [-7.69, 2.664, -0.312], [-3.076, 0.0, -0.312], [-4.614, 2.664, -0.312], [0.0, 0.0, -0.312], [-1.538, 2.664, -0.312], [-10.765, -0.888, 0.312], [-7.69, -0.888, 0.312], [-9.227, 1.776, 0.312], [-4.614, -0.888, 0.312], [-6.152, 1.776, 0.312], [-1.538, 4.44, 0.312], [-3.076, 1.776, 0.312], [-10.765, -0.888, 2.199], [-7.69, -0.888, 2.199], [-9.227, 1.776, 2.199], [-4.614, -0.888, 2.199], [-6.152, 1.776, 2.199], [-1.538, 4.44, 2.199], [-3.076, 1.776, 2.199], [-1.538, 0.888, 2.83], [-9.227, -1.776, 2.83], [-10.765, 0.888, 2.83], [-6.152, 3.552, 2.83], [-7.69, 0.888, 2.83], [-3.076, 3.552, 2.83], [-4.614, 0.888, 2.83], [-1.541, 0.891, 4.72], [-9.228, -1.771, 4.729], [-10.767, 0.889, 4.719], [-6.158, 3.547, 4.726], [-7.693, 0.893, 4.731], [-3.083, 3.558, 4.724], [-4.618, 0.891, 4.727], [-10.77, -0.888, 5.344], [-7.686, -0.88, 5.355], [-9.236, 1.781, 5.35], [-4.632, -0.886, 5.346], [-6.153, 1.773, 5.364], [-1.535, 4.441, 5.336], [-3.08, 1.786, 5.338], [-3.073, 1.789, 7.219], [-1.526, 4.436, 7.222], [-9.243, 1.776, 7.238], [-7.679, -0.881, 7.246], [-10.77, -0.894, 7.236], [-4.638, -0.889, 7.239], [-6.144, 1.777, 7.274], [-3.083, -0.002, 7.779], [-7.705, 2.667, 7.856], [-1.534, 2.663, 7.857], [-9.226, -0.006, 7.852], [-4.596, 2.672, 7.894], [-0.005, 5.331, 7.891], [-6.158, 0.011, 7.929], [-3.083, -0.021, 9.602], [-7.729, 2.672, 9.709], [-9.203, -0.025, 9.718], [-1.533, 2.64, 9.746], [-4.574, 2.671, 9.812], [-0.015, 5.32, 9.845], [-6.148, 0.034, 9.911], [-3.025, 1.652, 10.388], [-1.636, 4.436, 10.353], [-10.712, -0.849, 10.387], [-4.533, -0.847, 10.439], [-9.196, 1.716, 10.44], [-6.184, 1.91, 10.448], [-7.72, -0.935, 10.467], [-1.385, 2.772, 12.09], [-3.988, 2.748, 12.57], [-6.131, 0.113, 12.497], [-3.125, 0.073, 12.503], [-0.29, 0.071, 12.435], [-6.547, 2.879, 12.69], [-8.863, 1.111, 12.749], [-8.748, -1.376, 12.788], [-10.408, 0.161, 14.522], [-1.976, 3.842, 14.647], [-5.11, 1.272, 14.688], [-2.335, 1.241, 14.614], [-4.802, 3.961, 14.789], [-7.608, -0.644, 14.82], [-7.623, 1.979, 14.814], [-10.154, -2.422, 14.83], [-0.78, 2.03, 16.912], [-8.959, 1.117, 16.974], [-3.355, 0.017, 16.921], [-6.425, 2.874, 16.992], [-0.871, 4.686, 16.878], [-8.933, -1.479, 16.968], [-3.586, 2.667, 16.922], [-6.017, 0.16, 16.926], [-10.247, -2.359, 19.12], [-7.628, -0.621, 19.148], [-1.981, 3.795, 19.15], [-5.092, 1.226, 19.147], [-10.298, 0.303, 19.156], [-7.57, 2.041, 19.157], [-2.353, 1.177, 19.155], [-4.729, -1.476, 19.119], [-8.939, 1.231, 21.303], [-6.288, 2.982, 21.353], [-0.652, 2.141, 21.353], [-3.712, -0.349, 21.359], [-8.958, -1.5, 21.345], [-6.189, 0.349, 21.377], [-0.987, 4.845, 21.366], [-3.51, 2.305, 21.407]]}}, {"contact_face": "(110)", "contact_strains_percent": [1.4, -0.3], "area_angstrom2": 73.7, "formula": "C72Ru34Si81Ta34", "electron_barrier_eV": 0.87, "hole_barrier_eV": 2.26, "interface_energy_J_per_m2": 1.27, "rough_electron_barrier_at_the_opposite_face_eV": 1.07, "k_mesh": [4, 4, 1], "largest_force_eV_per_angstrom": 0.13, "relaxation_settled": true, "thickest_mixed_layer_angstrom": 0.0, "contact_atoms": 68, "contact_atoms_over_3.6_angstrom_from_the_semiconductors": 50, "structure_from_the_learned_potential": {"lattice_angstrom": [[-1.538, 7.991, 0.0], [-9.227, 0.0, 0.0], [-3.942, 1.514, 36.844]], "species": ["Ru", "Ru", "Ta", "Ru", "Ru", "Ru", "Ta", "Ta", "Ta", "Ta", "Ta", "Ta", "Ta", "Ta", "Ru", "Ru", "Ru", "Ru", "Ru", "Si", "Si", "Si", "Si", "Si", "Si", "Si", "Si", "Si", "C", "C", "C", "C", "C", "C", "C", "C", "C", "Si", "Si", "Si", "Si", "Si", "Si", "Si", "Si", "Si", "C", "C", "C", "C", "C", "C", "C", "C", "C", "Si", "Si", "Si", "Si", "Si", "Si", "Si", "Si", "Si", "C", "C", "C", "C", "C", "C", "C", "C", "C", "Si", "Si", "Si", "Si", "Si", "Si", "Si", "Si", "Si", "C", "C", "C", "C", "C", "C", "C", "C", "C", "Si", "Si", "Si", "Si", "Si", "Si", "Si", "Si", "Si", "C", "C", "C", "C", "C", "C", "C", "C", "C", "Si", "Si", "Si", "Si", "Si", "Si", "Si", "Si", "Si", "C", "C", "C", "C", "C", "C", "C", "C", "C", "Si", "Si", "Si", "Si", "Si", "Si", "Si", "Si", "Si", "C", "C", "C", "C", "C", "C", "C", "C", "C", "Si", "Si", "Si", "Si", "Si", "Si", "Si", "Si", "Si", "C", "C", "C", "C", "C", "C", "C", "C", "C", "Si", "Si", "Si", "Si", "Si", "Si", "Si", "Si", "Si", "Ru", "Ru", "Ta", "Ta", "Ta", "Ta", "Ta", "Ru", "Ru", "Ta", "Ta", "Ta", "Ru", "Ta", "Ru", "Ru", "Ta", "Ru", "Ru", "Ta", "Ta", "Ta", "Ta", "Ta", "Ru", "Ru", "Ru", "Ru", "Ru", "Ta", "Ta", "Ta", "Ta", "Ta", "Ru", "Ru", "Ru", "Ru", "Ru", "Ta", "Ta", "Ta", "Ta", "Ta", "Ru", "Ru", "Ru", "Ru", "Ru"], "cartesian_positions_angstrom": [[-9.755, 3.816, -13.726], [-8.785, 6.941, -13.778], [-6.103, 7.937, -13.88], [-1.788, 0.8, -13.77], [-4.611, 5.775, -13.787], [-5.982, 2.144, -13.781], [-3.426, 3.266, -13.466], [-8.414, 1.37, -13.703], [-2.125, 6.325, -13.564], [-7.096, 4.609, -13.451], [-1.517, 2.558, -11.593], [-9.235, 5.318, -11.583], [-6.191, 0.109, -11.63], [-4.561, 7.822, -11.601], [-10.712, 7.946, -11.417], [-7.665, 2.677, -11.405], [-3.127, 5.313, -11.318], [-4.646, 2.647, -11.28], [-6.034, 5.432, -11.243], [-9.192, 1.778, -9.78], [-7.649, 4.517, -9.77], [-3.106, 1.691, -9.758], [-1.547, 4.4, -9.743], [-4.621, 4.37, -9.728], [-9.172, 7.082, -9.731], [-3.011, 7.088, -9.747], [-6.218, 7.207, -9.715], [-6.192, 1.762, -9.71], [-9.218, 1.768, -7.896], [-7.682, 4.441, -7.884], [-3.085, 1.765, -7.872], [-1.542, 4.43, -7.867], [-4.613, 4.433, -7.864], [-3.06, 7.099, -7.882], [-9.229, 7.102, -7.86], [-6.162, 7.11, -7.851], [-6.162, 1.783, -7.85], [-9.222, 3.548, -7.258], [-1.535, 0.887, -7.256], [-4.612, 6.217, -7.253], [-7.694, 0.884, -7.231], [-3.075, 3.541, -7.24], [-7.692, 6.211, -7.231], [-6.156, 3.557, -7.229], [-1.534, 6.206, -7.238], [-4.618, 0.892, -7.224], [-1.538, 6.213, -5.353], [-1.535, 0.888, -5.364], [-3.077, 3.548, -5.353], [-7.691, 6.213, -5.348], [-7.692, 0.887, -5.349], [-9.225, 3.549, -5.364], [-4.613, 6.217, -5.362], [-4.617, 0.89, -5.344], [-6.153, 3.554, -5.348], [-9.228, 7.101, -4.716], [-9.228, 1.776, -4.72], [-1.537, 4.436, -4.722], [-6.152, 7.102, -4.719], [-6.154, 1.777, -4.715], [-7.692, 4.438, -4.717], [-3.075, 7.104, -4.722], [-3.075, 1.774, -4.719], [-4.612, 4.441, -4.72], [-9.227, 7.103, -2.836], [-9.227, 1.776, -2.836], [-1.538, 4.44, -2.836], [-6.152, 7.103, -2.836], [-6.152, 1.776, -2.836], [-7.69, 4.44, -2.836], [-3.076, 7.103, -2.836], [-3.076, 1.776, -2.836], [-4.614, 4.44, -2.836], [-6.152, 0.0, -2.205], [-7.69, 2.664, -2.205], [-9.227, 5.327, -2.205], [-3.076, 0.0, -2.205], [-4.614, 2.664, -2.205], [-6.152, 5.327, -2.205], [0.0, 0.0, -2.205], [-1.538, 2.664, -2.205], [-3.076, 5.327, -2.205], [-6.152, 0.0, -0.312], [-7.69, 2.664, -0.312], [-9.227, 5.327, -0.312], [-3.076, 0.0, -0.312], [-4.614, 2.664, -0.312], [-6.152, 5.327, -0.312], [0.0, 0.0, -0.312], [-1.538, 2.664, -0.312], [-3.076, 5.327, -0.312], [-9.227, 7.103, 0.312], [-9.227, 1.776, 0.312], [-1.538, 4.44, 0.312], [-6.152, 7.103, 0.312], [-6.152, 1.776, 0.312], [-7.69, 4.44, 0.312], [-3.076, 7.103, 0.312], [-3.076, 1.776, 0.312], [-4.614, 4.44, 0.312], [-9.227, 7.103, 2.199], [-9.227, 1.776, 2.199], [-1.538, 4.44, 2.199], [-6.152, 7.103, 2.199], [-6.152, 1.776, 2.199], [-7.69, 4.44, 2.199], [-3.076, 7.103, 2.199], [-3.076, 1.776, 2.199], [-4.614, 4.44, 2.199], [-1.538, 6.215, 2.83], [-1.538, 0.888, 2.83], [-3.076, 3.552, 2.83], [-7.69, 6.215, 2.83], [-7.69, 0.888, 2.83], [-9.227, 3.552, 2.83], [-4.614, 6.215, 2.83], [-4.614, 0.888, 2.83], [-6.152, 3.552, 2.83], [-1.536, 6.214, 4.735], [-1.542, 0.889, 4.727], [-3.073, 3.552, 4.739], [-7.685, 6.221, 4.727], [-7.688, 0.888, 4.731], [-9.228, 3.557, 4.724], [-4.618, 6.215, 4.731], [-4.608, 0.892, 4.733], [-6.153, 3.552, 4.731], [-9.221, 7.101, 5.346], [-9.232, 1.781, 5.331], [-1.532, 4.438, 5.355], [-6.151, 7.11, 5.352], [-6.148, 1.774, 5.344], [-7.692, 4.448, 5.338], [-3.081, 7.103, 5.338], [-3.073, 1.777, 5.36], [-4.616, 4.438, 5.345], [-9.232, 1.782, 7.216], [-3.081, 7.103, 7.23], [-7.696, 4.452, 7.232], [-4.617, 4.442, 7.248], [-6.145, 1.776, 7.245], [-9.214, 7.099, 7.249], [-6.153, 7.115, 7.262], [-1.529, 4.433, 7.267], [-3.073, 1.774, 7.279], [-10.762, 7.996, 7.808], [-7.694, 2.67, 7.813], [-3.07, 5.332, 7.846], [-6.165, 5.334, 7.85], [-4.616, 2.667, 7.881], [-7.692, 8.001, 7.889], [-4.607, 7.983, 7.888], [-9.223, 5.329, 7.895], [-1.525, 2.652, 7.896], [-9.216, 0.01, 9.668], [-7.703, 2.673, 9.676], [-3.061, 5.338, 9.73], [-6.189, 5.345, 9.732], [-4.624, 2.68, 9.806], [-4.603, 7.973, 9.827], [-6.166, 0.026, 9.831], [-1.52, 2.629, 9.828], [-9.227, 5.326, 9.835], [-4.626, 4.497, 10.304], [-2.994, 7.12, 10.389], [-6.213, 1.831, 10.4], [-1.562, 4.414, 10.399], [-9.278, 7.141, 10.409], [-9.147, 1.731, 10.415], [-6.166, 7.11, 10.412], [-7.678, 4.386, 10.419], [-3.085, 1.756, 10.43], [-6.074, 5.355, 12.096], [-3.15, 5.336, 12.103], [-4.719, 2.809, 12.366], [-9.27, 5.301, 12.368], [-1.433, 2.538, 12.368], [-4.462, 7.831, 12.469], [-6.202, 0.083, 12.459], [-10.653, 7.933, 12.502], [-7.688, 2.726, 12.503], [-7.165, 4.592, 14.336], [-2.208, 6.244, 14.357], [-8.218, 1.297, 14.605], [-4.657, 5.28, 14.493], [-3.059, 3.081, 14.532], [-8.816, 6.714, 14.584], [-9.683, 3.714, 14.619], [-6.13, 7.88, 14.62], [-1.662, 0.872, 14.653], [-5.733, 2.341, 14.691], [-9.251, 5.337, 16.663], [-4.179, 7.099, 16.495], [-6.49, 0.616, 16.742], [-0.965, 2.123, 16.901], [-5.124, 3.866, 16.696], [-7.692, 3.2, 16.768], [-2.558, 4.604, 16.713], [-6.711, 6.027, 16.669], [-10.734, 7.531, 16.71], [-3.668, 1.663, 16.78], [-2.043, 6.163, 18.829], [-6.171, 7.885, 18.674], [-8.374, 1.375, 18.838], [-3.026, 2.961, 18.994], [-7.168, 4.666, 18.904], [-9.714, 3.976, 18.904], [-4.607, 5.445, 18.842], [-8.7, 6.802, 18.866], [-1.959, 0.347, 18.845], [-5.676, 2.481, 18.888], [-4.054, 6.951, 21.031], [-6.579, 0.733, 20.853], [-1.096, 2.086, 20.863], [-5.104, 3.839, 21.064], [-9.191, 5.441, 21.193], [-2.529, 4.692, 21.002], [-6.598, 6.26, 21.041], [-10.732, 7.554, 20.996], [-3.922, 1.208, 20.959], [-7.686, 3.282, 21.034]]}, "structure_relaxed_in_r2scan": {"lattice_angstrom": [[-1.538, 7.991, 0.0], [-9.227, 0.0, 0.0], [-3.93, 1.429, 36.879]], "species": ["Ru", "Ru", "Ta", "Ru", "Ru", "Ru", "Ta", "Ta", "Ta", "Ta", "Ta", "Ta", "Ta", "Ta", "Ru", "Ru", "Ru", "Ru", "Ru", "Si", "Si", "Si", "Si", "Si", "Si", "Si", "Si", "Si", "C", "C", "C", "C", "C", "C", "C", "C", "C", "Si", "Si", "Si", "Si", "Si", "Si", "Si", "Si", "Si", "C", "C", "C", "C", "C", "C", "C", "C", "C", "Si", "Si", "Si", "Si", "Si", "Si", "Si", "Si", "Si", "C", "C", "C", "C", "C", "C", "C", "C", "C", "Si", "Si", "Si", "Si", "Si", "Si", "Si", "Si", "Si", "C", "C", "C", "C", "C", "C", "C", "C", "C", "Si", "Si", "Si", "Si", "Si", "Si", "Si", "Si", "Si", "C", "C", "C", "C", "C", "C", "C", "C", "C", "Si", "Si", "Si", "Si", "Si", "Si", "Si", "Si", "Si", "C", "C", "C", "C", "C", "C", "C", "C", "C", "Si", "Si", "Si", "Si", "Si", "Si", "Si", "Si", "Si", "C", "C", "C", "C", "C", "C", "C", "C", "C", "Si", "Si", "Si", "Si", "Si", "Si", "Si", "Si", "Si", "C", "C", "C", "C", "C", "C", "C", "C", "C", "Si", "Si", "Si", "Si", "Si", "Si", "Si", "Si", "Si", "Ru", "Ru", "Ta", "Ta", "Ta", "Ta", "Ta", "Ru", "Ru", "Ta", "Ta", "Ta", "Ru", "Ta", "Ru", "Ru", "Ta", "Ru", "Ru", "Ta", "Ta", "Ta", "Ta", "Ta", "Ru", "Ru", "Ru", "Ru", "Ru", "Ta", "Ta", "Ta", "Ta", "Ta", "Ru", "Ru", "Ru", "Ru", "Ru", "Ta", "Ta", "Ta", "Ta", "Ta", "Ru", "Ru", "Ru", "Ru", "Ru"], "cartesian_positions_angstrom": [[-9.91, 3.927, -13.711], [-8.773, 7.043, -13.759], [-6.1, 7.967, -13.894], [-1.866, 0.872, -13.757], [-4.644, 5.764, -13.78], [-6.011, 2.169, -13.771], [-3.457, 3.29, -13.502], [-8.485, 1.479, -13.656], [-2.16, 6.411, -13.608], [-7.192, 4.659, -13.48], [-1.518, 2.576, -11.578], [-9.226, 5.348, -11.583], [-6.214, 0.127, -11.64], [-4.551, 7.858, -11.614], [-10.723, 7.985, -11.428], [-7.62, 2.636, -11.328], [-3.148, 5.328, -11.337], [-4.616, 2.553, -11.282], [-6.075, 5.543, -11.268], [-9.194, 1.794, -9.775], [-7.637, 4.497, -9.785], [-3.084, 1.706, -9.74], [-1.572, 4.44, -9.757], [-4.671, 4.362, -9.789], [-9.226, 7.061, -9.742], [-3.003, 7.081, -9.766], [-6.211, 7.261, -9.704], [-6.157, 1.75, -9.692], [-9.214, 1.763, -7.886], [-7.678, 4.445, -7.883], [-3.075, 1.761, -7.858], [-1.543, 4.432, -7.868], [-4.621, 4.428, -7.894], [-3.059, 7.101, -7.884], [-9.231, 7.103, -7.859], [-6.157, 7.12, -7.843], [-6.148, 1.768, -7.833], [-9.221, 3.548, -7.265], [-1.529, 0.885, -7.246], [-4.609, 6.208, -7.266], [-7.689, 0.882, -7.226], [-3.079, 3.543, -7.25], [-7.69, 6.214, -7.236], [-6.153, 3.552, -7.235], [-1.535, 6.204, -7.235], [-4.605, 0.892, -7.201], [-1.533, 6.211, -5.342], [-1.532, 0.882, -5.348], [-3.071, 3.548, -5.351], [-7.688, 6.209, -5.343], [-7.687, 0.884, -5.336], [-9.223, 3.544, -5.36], [-4.606, 6.211, -5.359], [-4.607, 0.883, -5.321], [-6.151, 3.55, -5.342], [-9.223, 7.098, -4.721], [-9.224, 1.771, -4.724], [-1.532, 4.434, -4.728], [-6.146, 7.093, -4.724], [-6.147, 1.772, -4.719], [-7.69, 4.434, -4.724], [-3.07, 7.098, -4.726], [-3.068, 1.775, -4.722], [-4.608, 4.435, -4.727], [-9.227, 7.103, -2.836], [-9.227, 1.776, -2.836], [-1.538, 4.44, -2.836], [-6.152, 7.103, -2.836], [-6.152, 1.776, -2.836], [-7.69, 4.44, -2.836], [-3.076, 7.103, -2.836], [-3.076, 1.776, -2.836], [-4.614, 4.44, -2.836], [-6.152, 0.0, -2.205], [-7.69, 2.664, -2.205], [-9.227, 5.327, -2.205], [-3.076, 0.0, -2.205], [-4.614, 2.664, -2.205], [-6.152, 5.327, -2.205], [0.0, 0.0, -2.205], [-1.538, 2.664, -2.205], [-3.076, 5.327, -2.205], [-6.152, 0.0, -0.312], [-7.69, 2.664, -0.312], [-9.227, 5.327, -0.312], [-3.076, 0.0, -0.312], [-4.614, 2.664, -0.312], [-6.152, 5.327, -0.312], [0.0, 0.0, -0.312], [-1.538, 2.664, -0.312], [-3.076, 5.327, -0.312], [-9.227, 7.103, 0.312], [-9.227, 1.776, 0.312], [-1.538, 4.44, 0.312], [-6.152, 7.103, 0.312], [-6.152, 1.776, 0.312], [-7.69, 4.44, 0.312], [-3.076, 7.103, 0.312], [-3.076, 1.776, 0.312], [-4.614, 4.44, 0.312], [-9.227, 7.103, 2.199], [-9.227, 1.776, 2.199], [-1.538, 4.44, 2.199], [-6.152, 7.103, 2.199], [-6.152, 1.776, 2.199], [-7.69, 4.44, 2.199], [-3.076, 7.103, 2.199], [-3.076, 1.776, 2.199], [-4.614, 4.44, 2.199], [-1.538, 6.215, 2.83], [-1.538, 0.888, 2.83], [-3.076, 3.552, 2.83], [-7.69, 6.215, 2.83], [-7.69, 0.888, 2.83], [-9.227, 3.552, 2.83], [-4.614, 6.215, 2.83], [-4.614, 0.888, 2.83], [-6.152, 3.552, 2.83], [-1.529, 6.205, 4.732], [-1.538, 0.882, 4.721], [-3.072, 3.541, 4.734], [-7.683, 6.214, 4.719], [-7.687, 0.884, 4.727], [-9.225, 3.55, 4.716], [-4.615, 6.21, 4.724], [-4.605, 0.885, 4.726], [-6.152, 3.545, 4.727], [-9.216, 7.097, 5.348], [-9.232, 1.776, 5.334], [-1.53, 4.427, 5.358], [-6.15, 7.104, 5.35], [-6.143, 1.767, 5.346], [-7.693, 4.441, 5.339], [-3.076, 7.097, 5.338], [-3.07, 1.768, 5.365], [-4.613, 4.432, 5.347], [-9.235, 1.782, 7.21], [-3.076, 7.101, 7.219], [-7.701, 4.448, 7.223], [-4.622, 4.441, 7.238], [-6.143, 1.776, 7.236], [-9.216, 7.096, 7.24], [-6.153, 7.115, 7.248], [-1.529, 4.428, 7.26], [-3.076, 1.772, 7.276], [-10.759, 7.996, 7.816], [-7.693, 2.665, 7.818], [-3.071, 5.329, 7.846], [-6.17, 5.334, 7.849], [-4.618, 2.671, 7.891], [-7.692, 8.0, 7.891], [-4.606, 7.978, 7.893], [-9.225, 5.327, 7.904], [-1.528, 2.649, 7.91], [-9.214, 0.011, 9.663], [-7.699, 2.662, 9.667], [-3.064, 5.345, 9.713], [-6.19, 5.344, 9.717], [-4.628, 2.694, 9.807], [-4.615, 7.969, 9.809], [-6.168, 0.029, 9.816], [-1.531, 2.626, 9.832], [-9.231, 5.324, 9.827], [-4.626, 4.523, 10.341], [-2.994, 7.123, 10.404], [-6.214, 1.828, 10.416], [-1.573, 4.424, 10.411], [-9.277, 7.143, 10.423], [-9.141, 1.725, 10.438], [-6.177, 7.099, 10.43], [-7.672, 4.377, 10.423], [-3.104, 1.749, 10.435], [-6.104, 5.326, 12.166], [-3.148, 5.399, 12.137], [-4.748, 2.824, 12.377], [-9.263, 5.297, 12.363], [-1.453, 2.542, 12.356], [-4.498, 7.84, 12.489], [-6.202, 0.141, 12.494], [-10.682, 7.965, 12.487], [-7.771, 2.735, 12.5], [-7.201, 4.548, 14.376], [-2.168, 6.218, 14.377], [-8.25, 1.278, 14.642], [-4.665, 5.288, 14.525], [-3.099, 3.066, 14.585], [-8.773, 6.711, 14.565], [-9.774, 3.718, 14.59], [-6.117, 7.871, 14.686], [-1.749, 0.846, 14.611], [-5.732, 2.288, 14.662], [-9.275, 5.332, 16.665], [-4.177, 7.061, 16.577], [-6.49, 0.595, 16.807], [-1.006, 2.111, 16.893], [-5.189, 3.859, 16.707], [-7.751, 3.153, 16.747], [-2.604, 4.604, 16.721], [-6.719, 6.027, 16.695], [-10.749, 7.528, 16.703], [-3.711, 1.644, 16.775], [-2.079, 6.139, 18.849], [-6.198, 7.866, 18.734], [-8.42, 1.34, 18.854], [-3.097, 2.966, 18.92], [-7.244, 4.647, 18.896], [-9.795, 3.934, 18.9], [-4.649, 5.408, 18.87], [-8.732, 6.788, 18.886], [-1.976, 0.348, 18.867], [-5.719, 2.46, 18.888], [-4.106, 6.959, 21.042], [-6.62, 0.704, 20.863], [-1.089, 2.056, 20.877], [-5.218, 3.847, 21.074], [-9.262, 5.396, 21.195], [-2.639, 4.559, 21.044], [-6.638, 6.247, 21.038], [-10.77, 7.51, 21.025], [-3.867, 1.393, 21.011], [-7.753, 3.228, 21.027]]}}, {"contact_face": "(100)", "contact_strains_percent": [4.9, 0.9], "area_angstrom2": 65.5, "formula": "C72Ru30Si72Ta30", "electron_barrier_eV": 1.23, "hole_barrier_eV": 1.91, "interface_energy_J_per_m2": 1.2, "rough_electron_barrier_at_the_opposite_face_eV": 1.42, "k_mesh": [4, 4, 1], "largest_force_eV_per_angstrom": 0.163, "relaxation_settled": false, "thickest_mixed_layer_angstrom": 0.0, "contact_atoms": 60, "contact_atoms_over_3.6_angstrom_from_the_semiconductors": 36, "structure_from_the_learned_potential": {"lattice_angstrom": [[6.152, 0.0, 0.0], [0.0, 10.655, 0.0], [-3.081, 4.918, 37.523]], "species": ["Ru", "Ru", "Ru", "Ru", "Ru", "Ru", "Ta", "Ta", "Ta", "Ta", "Ta", "Ta", "Ru", "Ru", "Ru", "Ru", "Ru", "Ru", "Si", "Si", "Si", "Si", "Si", "Si", "Si", "Si", "C", "C", "C", "C", "C", "C", "C", "C", "Si", "Si", "Si", "Si", "Si", "Si", "Si", "Si", "C", "C", "C", "C", "C", "C", "C", "C", "Si", "Si", "Si", "Si", "Si", "Si", "Si", "Si", "C", "C", "C", "C", "C", "C", "C", "C", "Si", "Si", "Si", "Si", "Si", "Si", "Si", "Si", "C", "C", "C", "C", "C", "C", "C", "C", "Si", "Si", "Si", "Si", "Si", "Si", "Si", "Si", "C", "C", "C", "C", "C", "C", "C", "C", "Si", "Si", "Si", "Si", "Si", "Si", "Si", "Si", "C", "C", "C", "C", "C", "C", "C", "C", "Si", "Si", "Si", "Si", "Si", "Si", "Si", "Si", "C", "C", "C", "C", "C", "C", "C", "C", "Si", "Si", "Si", "Si", "Si", "Si", "Si", "Si", "C", "C", "C", "C", "C", "C", "Si", "Si", "Si", "Si", "Si", "Si", "C", "C", "Si", "Si", "C", "C", "C", "C", "C", "C", "C", "C", "Ta", "Ta", "Ta", "Ta", "Ta", "Ta", "Ru", "Ru", "Ru", "Ru", "Ru", "Ru", "Ta", "Ta", "Ta", "Ta", "Ta", "Ta", "Ru", "Ru", "Ru", "Ru", "Ru", "Ru", "Ta", "Ta", "Ta", "Ta", "Ta", "Ta", "Ru", "Ru", "Ru", "Ru", "Ru", "Ru", "Ta", "Ta", "Ta", "Ta", "Ta", "Ta"], "cartesian_positions_angstrom": [[1.537, 8.696, -16.712], [4.616, 8.696, -16.712], [4.616, 2.255, -16.612], [1.541, 2.255, -16.612], [4.616, 5.516, -16.509], [1.539, 5.516, -16.508], [3.071, 0.122, -15.564], [6.148, 0.11, -15.553], [3.079, 7.381, -14.948], [0.003, 7.395, -14.904], [0.003, 3.552, -14.753], [3.079, 3.539, -14.751], [4.615, 9.365, -13.88], [1.54, 9.366, -13.879], [1.534, 1.483, -13.85], [4.613, 1.483, -13.85], [4.615, 5.542, -13.641], [1.533, 5.54, -13.639], [3.078, 0.088, -12.478], [0.002, 0.053, -12.476], [1.76, 7.659, -12.328], [4.384, 7.662, -12.327], [1.534, 3.103, -12.253], [4.619, 3.103, -12.253], [-0.001, 5.032, -12.006], [3.076, 5.036, -12.004], [3.074, 0.013, -10.535], [-0.002, 0.012, -10.53], [4.61, 7.935, -10.434], [1.538, 7.934, -10.436], [1.536, 2.717, -10.381], [4.612, 2.718, -10.381], [-0.001, 5.312, -10.209], [3.075, 5.312, -10.202], [1.536, 9.762, -9.902], [4.612, 9.762, -9.9], [3.074, 1.781, -9.833], [-0.002, 1.78, -9.834], [-0.002, 7.106, -9.749], [3.074, 7.104, -9.722], [1.536, 4.427, -9.618], [4.613, 4.428, -9.617], [1.538, 9.767, -7.968], [4.612, 9.767, -7.967], [3.074, 1.773, -7.921], [-0.001, 1.772, -7.922], [-0.001, 7.11, -7.865], [3.075, 7.108, -7.849], [1.536, 4.429, -7.777], [4.613, 4.429, -7.777], [1.537, 0.878, -7.289], [4.613, 0.878, -7.29], [-0.0, 8.895, -7.284], [3.075, 8.896, -7.28], [1.535, 6.225, -7.205], [4.615, 6.225, -7.205], [3.075, 3.528, -7.196], [-0.001, 3.527, -7.196], [3.076, 8.89, -5.373], [-0.0, 8.889, -5.376], [4.614, 0.885, -5.379], [3.076, 3.538, -5.321], [1.538, 0.885, -5.379], [0.0, 3.538, -5.322], [4.615, 6.22, -5.327], [1.537, 6.219, -5.328], [4.614, 9.77, -4.735], [1.538, 9.77, -4.735], [0.0, 1.763, -4.726], [4.614, 4.436, -4.712], [3.076, 1.762, -4.726], [1.538, 4.435, -4.712], [-0.0, 7.115, -4.72], [3.076, 7.114, -4.721], [4.614, 9.767, -2.836], [1.538, 9.767, -2.836], [0.0, 1.776, -2.836], [4.614, 4.44, -2.836], [3.076, 1.776, -2.836], [1.538, 4.44, -2.836], [0.0, 7.103, -2.836], [3.076, 7.103, -2.836], [0.0, 0.0, -2.205], [3.076, 0.0, -2.205], [1.538, 2.664, -2.205], [0.0, 5.327, -2.205], [4.614, 2.664, -2.205], [3.076, 5.327, -2.205], [1.538, 7.991, -2.205], [4.614, 7.991, -2.205], [0.0, 0.0, -0.312], [3.076, 0.0, -0.312], [1.538, 2.664, -0.312], [0.0, 5.327, -0.312], [4.614, 2.664, -0.312], [3.076, 5.327, -0.312], [1.538, 7.991, -0.312], [4.614, 7.991, -0.312], [4.614, 9.767, 0.312], [1.538, 9.767, 0.312], [0.0, 1.776, 0.312], [4.614, 4.44, 0.312], [3.076, 1.776, 0.312], [1.538, 4.44, 0.312], [0.0, 7.103, 0.312], [3.076, 7.103, 0.312], [4.614, 9.767, 2.199], [1.538, 9.767, 2.199], [0.0, 1.776, 2.199], [4.614, 4.44, 2.199], [3.076, 1.776, 2.199], [1.538, 4.44, 2.199], [0.0, 7.103, 2.199], [3.076, 7.103, 2.199], [3.076, 8.879, 2.83], [0.0, 8.879, 2.83], [4.614, 0.888, 2.83], [3.076, 3.552, 2.83], [1.538, 0.888, 2.83], [0.0, 3.552, 2.83], [4.614, 6.215, 2.83], [1.538, 6.215, 2.83], [3.076, 8.885, 4.71], [0.001, 8.885, 4.71], [4.614, 0.904, 4.785], [3.076, 3.533, 4.736], [1.539, 0.905, 4.785], [0.001, 3.533, 4.736], [4.614, 6.215, 4.704], [1.538, 6.216, 4.704], [4.615, 9.763, 5.331], [1.539, 9.764, 5.33], [0.0, 1.783, 5.43], [4.614, 4.441, 5.316], [3.077, 1.783, 5.43], [1.539, 4.442, 5.316], [-0.001, 7.103, 5.32], [3.076, 7.104, 5.32], [1.539, 4.468, 7.165], [4.615, 4.467, 7.166], [4.615, 9.75, 7.2], [1.539, 9.75, 7.2], [-0.002, 7.115, 7.195], [3.074, 7.115, 7.195], [0.0, 5.361, 7.823], [3.076, 5.361, 7.823], [4.611, 7.978, 7.827], [1.535, 7.978, 7.827], [3.077, 10.548, 7.926], [0.001, 10.548, 7.926], [3.077, 1.792, 7.48], [0.001, 1.792, 7.48], [4.616, 2.803, 7.982], [1.54, 2.803, 7.982], [4.61, 7.759, 9.71], [1.534, 7.759, 9.71], [4.618, 3.282, 9.86], [1.542, 3.282, 9.86], [4.621, 6.343, 9.86], [1.545, 6.343, 9.86], [1.543, 0.124, 10.046], [4.619, 0.124, 10.047], [3.078, 1.656, 10.248], [0.003, 1.656, 10.248], [3.081, 9.292, 10.366], [0.006, 9.292, 10.366], [3.077, 4.848, 10.364], [0.001, 4.848, 10.364], [4.616, 7.05, 11.855], [1.54, 7.05, 11.855], [4.618, 3.158, 12.056], [1.542, 3.158, 12.056], [1.541, 0.288, 12.186], [4.616, 0.288, 12.186], [3.08, 5.271, 13.242], [0.004, 5.271, 13.242], [0.002, 8.836, 13.206], [3.078, 8.836, 13.206], [3.082, 1.806, 13.756], [0.006, 1.806, 13.754], [1.539, 6.987, 14.848], [1.538, 3.814, 14.932], [1.537, 10.294, 14.994], [4.614, 6.987, 14.848], [4.614, 3.814, 14.932], [4.613, 10.294, 14.994], [0.002, 5.28, 16.563], [-0.0, 1.586, 16.467], [0.002, 8.674, 16.342], [3.078, 5.28, 16.565], [3.076, 1.585, 16.47], [3.077, 8.673, 16.342], [1.538, 7.19, 17.918], [1.535, 3.292, 17.874], [1.536, 10.246, 17.96], [4.613, 7.19, 17.918], [4.61, 3.292, 17.874], [4.611, 10.246, 17.96], [0.002, 5.132, 19.284], [-0.002, 1.422, 19.319], [-0.001, 8.764, 19.564], [3.077, 5.132, 19.288], [3.074, 1.419, 19.327], [3.075, 8.761, 19.563]]}, "structure_relaxed_in_r2scan": {"lattice_angstrom": [[6.152, 0.0, 0.0], [0.0, 10.655, 0.0], [-3.079, 5.184, 37.617]], "species": ["Ru", "Ru", "Ru", "Ru", "Ru", "Ru", "Ta", "Ta", "Ta", "Ta", "Ta", "Ta", "Ru", "Ru", "Ru", "Ru", "Ru", "Ru", "Si", "Si", "Si", "Si", "Si", "Si", "Si", "Si", "C", "C", "C", "C", "C", "C", "C", "C", "Si", "Si", "Si", "Si", "Si", "Si", "Si", "Si", "C", "C", "C", "C", "C", "C", "C", "C", "Si", "Si", "Si", "Si", "Si", "Si", "Si", "Si", "C", "C", "C", "C", "C", "C", "C", "C", "Si", "Si", "Si", "Si", "Si", "Si", "Si", "Si", "C", "C", "C", "C", "C", "C", "C", "C", "Si", "Si", "Si", "Si", "Si", "Si", "Si", "Si", "C", "C", "C", "C", "C", "C", "C", "C", "Si", "Si", "Si", "Si", "Si", "Si", "Si", "Si", "C", "C", "C", "C", "C", "C", "C", "C", "Si", "Si", "Si", "Si", "Si", "Si", "Si", "Si", "C", "C", "C", "C", "C", "C", "C", "C", "Si", "Si", "Si", "Si", "Si", "Si", "Si", "Si", "C", "C", "C", "C", "C", "C", "Si", "Si", "Si", "Si", "Si", "Si", "C", "C", "Si", "Si", "C", "C", "C", "C", "C", "C", "C", "C", "Ta", "Ta", "Ta", "Ta", "Ta", "Ta", "Ru", "Ru", "Ru", "Ru", "Ru", "Ru", "Ta", "Ta", "Ta", "Ta", "Ta", "Ta", "Ru", "Ru", "Ru", "Ru", "Ru", "Ru", "Ta", "Ta", "Ta", "Ta", "Ta", "Ta", "Ru", "Ru", "Ru", "Ru", "Ru", "Ru", "Ta", "Ta", "Ta", "Ta", "Ta", "Ta"], "cartesian_positions_angstrom": [[1.531, 8.579, -16.632], [4.621, 8.579, -16.632], [4.615, 2.16, -16.598], [1.537, 2.16, -16.598], [4.617, 5.351, -16.493], [1.535, 5.351, -16.493], [3.076, 0.025, -15.597], [6.152, 0.026, -15.59], [3.076, 7.29, -14.897], [0.0, 7.31, -14.793], [0.0, 3.422, -14.794], [3.076, 3.43, -14.793], [4.61, 9.306, -13.843], [1.542, 9.306, -13.843], [1.538, 1.402, -13.843], [4.614, 1.402, -13.843], [4.608, 5.427, -13.69], [1.544, 5.427, -13.69], [3.076, 0.012, -12.458], [0.0, 0.001, -12.464], [1.817, 7.602, -12.259], [4.335, 7.602, -12.259], [1.606, 3.117, -12.297], [4.546, 3.118, -12.297], [0.0, 5.071, -12.038], [3.076, 5.424, -12.01], [3.075, 0.013, -10.515], [0.001, 0.013, -10.522], [4.616, 7.937, -10.39], [1.534, 7.934, -10.391], [1.55, 2.739, -10.414], [4.602, 2.741, -10.414], [0.0, 5.312, -10.223], [3.075, 5.335, -10.188], [1.537, 9.763, -9.882], [4.615, 9.766, -9.883], [3.076, 1.79, -9.842], [-0.001, 1.798, -9.869], [-0.001, 7.104, -9.723], [3.076, 7.123, -9.679], [1.539, 4.433, -9.632], [4.612, 4.434, -9.632], [1.535, 9.775, -7.947], [4.616, 9.772, -7.948], [3.076, 1.783, -7.921], [-0.001, 1.785, -7.941], [-0.001, 7.107, -7.839], [3.076, 7.112, -7.812], [1.538, 4.433, -7.786], [4.613, 4.431, -7.786], [1.533, 0.89, -7.297], [4.617, 0.887, -7.299], [0.0, 8.895, -7.274], [3.075, 8.905, -7.27], [1.534, 6.221, -7.198], [4.617, 6.22, -7.199], [3.075, 3.535, -7.203], [0.0, 3.532, -7.211], [3.076, 8.894, -5.365], [-0.001, 8.89, -5.364], [4.614, 0.887, -5.381], [3.076, 3.54, -5.321], [1.537, 0.886, -5.379], [-0.001, 3.541, -5.329], [4.614, 6.218, -5.32], [1.538, 6.216, -5.319], [4.614, 9.775, -4.736], [1.537, 9.773, -4.736], [-0.0, 1.769, -4.733], [4.615, 4.435, -4.716], [3.075, 1.766, -4.731], [1.536, 4.434, -4.716], [0.0, 7.115, -4.721], [3.076, 7.118, -4.721], [4.614, 9.767, -2.836], [1.538, 9.767, -2.836], [0.0, 1.776, -2.836], [4.614, 4.44, -2.836], [3.076, 1.776, -2.836], [1.538, 4.44, -2.836], [0.0, 7.103, -2.836], [3.076, 7.103, -2.836], [0.0, 0.0, -2.205], [3.076, 0.0, -2.205], [1.538, 2.664, -2.205], [0.0, 5.327, -2.205], [4.614, 2.664, -2.205], [3.076, 5.327, -2.205], [1.538, 7.991, -2.205], [4.614, 7.991, -2.205], [0.0, 0.0, -0.312], [3.076, 0.0, -0.312], [1.538, 2.664, -0.312], [0.0, 5.327, -0.312], [4.614, 2.664, -0.312], [3.076, 5.327, -0.312], [1.538, 7.991, -0.312], [4.614, 7.991, -0.312], [4.614, 9.767, 0.312], [1.538, 9.767, 0.312], [0.0, 1.776, 0.312], [4.614, 4.44, 0.312], [3.076, 1.776, 0.312], [1.538, 4.44, 0.312], [0.0, 7.103, 0.312], [3.076, 7.103, 0.312], [4.614, 9.767, 2.199], [1.538, 9.767, 2.199], [0.0, 1.776, 2.199], [4.614, 4.44, 2.199], [3.076, 1.776, 2.199], [1.538, 4.44, 2.199], [0.0, 7.103, 2.199], [3.076, 7.103, 2.199], [3.076, 8.879, 2.83], [0.0, 8.879, 2.83], [4.614, 0.888, 2.83], [3.076, 3.552, 2.83], [1.538, 0.888, 2.83], [0.0, 3.552, 2.83], [4.614, 6.215, 2.83], [1.538, 6.215, 2.83], [3.078, 8.888, 4.708], [-0.002, 8.887, 4.708], [4.613, 0.906, 4.784], [3.078, 3.535, 4.723], [1.538, 0.898, 4.783], [-0.002, 3.534, 4.723], [4.614, 6.217, 4.701], [1.538, 6.21, 4.701], [4.614, 9.768, 5.34], [1.538, 9.762, 5.34], [0.002, 1.786, 5.432], [4.614, 4.441, 5.314], [3.074, 1.788, 5.432], [1.538, 4.436, 5.314], [0.002, 7.106, 5.325], [3.074, 7.107, 5.325], [1.539, 4.46, 7.147], [4.614, 4.461, 7.146], [4.614, 9.757, 7.205], [1.538, 9.755, 7.205], [-0.001, 7.118, 7.188], [3.076, 7.118, 7.188], [0.001, 5.342, 7.807], [3.076, 5.342, 7.807], [4.614, 7.982, 7.82], [1.538, 7.981, 7.82], [3.076, 10.542, 7.929], [0.0, 10.543, 7.929], [3.076, 1.792, 7.502], [-0.001, 1.792, 7.502], [4.614, 2.816, 7.983], [1.538, 2.815, 7.983], [4.613, 7.799, 9.71], [1.537, 7.799, 9.71], [4.614, 3.31, 9.87], [1.538, 3.31, 9.87], [4.612, 6.432, 9.974], [1.536, 6.432, 9.974], [1.538, 0.192, 10.154], [4.614, 0.192, 10.154], [3.075, 1.72, 10.375], [-0.0, 1.72, 10.376], [3.076, 9.381, 10.388], [0.0, 9.381, 10.388], [3.076, 4.842, 10.335], [0.0, 4.842, 10.335], [4.613, 6.856, 12.013], [1.537, 6.856, 12.013], [4.613, 3.379, 12.109], [1.538, 3.379, 12.109], [1.538, 0.26, 12.31], [4.613, 0.26, 12.31], [3.075, 5.314, 13.457], [-0.001, 5.313, 13.457], [-0.0, 8.818, 13.271], [3.075, 8.818, 13.27], [3.077, 1.887, 13.69], [0.001, 1.887, 13.691], [1.536, 7.07, 14.989], [1.538, 3.766, 15.084], [1.537, 10.409, 15.078], [4.613, 7.07, 14.989], [4.612, 3.766, 15.084], [4.613, 10.409, 15.078], [-0.001, 5.309, 16.721], [-0.004, 1.632, 16.474], [-0.002, 8.774, 16.434], [3.075, 5.31, 16.721], [3.072, 1.63, 16.479], [3.074, 8.77, 16.432], [1.536, 7.312, 18.037], [1.536, 3.141, 18.027], [1.536, 10.533, 18.029], [4.611, 7.312, 18.037], [4.61, 3.141, 18.027], [4.61, 10.533, 18.029], [-0.003, 5.217, 19.357], [-0.003, 1.533, 19.585], [-0.003, 8.912, 19.617], [3.073, 5.22, 19.358], [3.073, 1.528, 19.603], [3.073, 8.906, 19.614]]}}, {"contact_face": "(110)", "contact_strains_percent": [4.1, -5.6], "area_angstrom2": 57.4, "formula": "C63Ru28Si71Ta26", "electron_barrier_eV": 1.12, "hole_barrier_eV": 2.02, "interface_energy_J_per_m2": 1.34, "rough_electron_barrier_at_the_opposite_face_eV": 1.04, "k_mesh": [4, 4, 1], "largest_force_eV_per_angstrom": 0.111, "relaxation_settled": true, "thickest_mixed_layer_angstrom": 0.7, "contact_atoms": 54, "contact_atoms_over_3.6_angstrom_from_the_semiconductors": 36, "structure_from_the_learned_potential": {"lattice_angstrom": [[-1.538, 7.991, 0.0], [-6.152, -5.327, 0.0], [0.691, 2.671, 39.654]], "species": ["Ru", "Ru", "Ru", "Ru", "Ta", "Ta", "Ta", "Ta", "Ta", "Ta", "Ru", "Ru", "Ru", "Ru", "Ru", "Si", "Si", "Si", "Si", "Si", "Si", "Si", "C", "C", "C", "C", "C", "C", "C", "Si", "Si", "Si", "Si", "Si", "Si", "Si", "C", "C", "C", "C", "C", "C", "C", "Si", "Si", "Si", "Si", "Si", "Si", "Si", "C", "C", "C", "C", "C", "C", "C", "Si", "Si", "Si", "Si", "Si", "Si", "Si", "C", "C", "C", "C", "C", "C", "C", "Si", "Si", "Si", "Si", "Si", "Si", "Si", "C", "C", "C", "C", "C", "C", "C", "Si", "Si", "Si", "Si", "Si", "Si", "Si", "C", "C", "C", "C", "C", "C", "C", "Si", "Si", "Si", "Si", "Si", "Si", "Si", "C", "C", "C", "C", "C", "C", "C", "Si", "Si", "Si", "Si", "Si", "Si", "Si", "C", "C", "C", "C", "C", "C", "C", "Si", "Si", "Si", "Si", "Si", "Si", "Si", "C", "C", "C", "C", "C", "C", "C", "Si", "Si", "Si", "Si", "Si", "Si", "Si", "Ta", "Ta", "Ta", "Ta", "Ru", "Ru", "Ru", "Si", "Ta", "Ru", "Ru", "Ta", "Ru", "Ru", "Ta", "Ta", "Ta", "Ta", "Ta", "Ta", "Ru", "Ru", "Ru", "Ru", "Ta", "Ta", "Ta", "Ta", "Ru", "Ru", "Ru", "Ru", "Ta", "Ta", "Ta", "Ta", "Ru", "Ru", "Ru", "Ru"], "cartesian_positions_angstrom": [[-2.907, 6.622, -16.225], [-5.87, 1.85, -16.287], [-4.591, -2.192, -16.239], [-1.953, 2.592, -16.209], [-6.778, -0.56, -16.141], [-3.46, 0.465, -16.027], [-4.221, 3.988, -15.999], [-6.158, -4.35, -16.132], [-3.03, -1.77, -14.103], [-1.421, 6.346, -14.06], [-1.59, 0.857, -13.892], [-6.117, 3.61, -13.879], [-6.18, -1.825, -13.845], [-3.044, 3.55, -13.763], [-4.753, 0.903, -13.782], [-4.593, 2.681, -12.282], [-1.498, 2.597, -12.267], [-6.172, -5.243, -12.259], [-3.162, -0.02, -12.272], [-4.574, -2.608, -12.246], [-6.209, -0.096, -12.231], [-2.988, 5.342, -12.244], [-4.621, 2.664, -10.406], [-6.154, -5.314, -10.391], [-1.537, 2.651, -10.394], [-3.084, 0.003, -10.394], [-4.614, -2.663, -10.379], [-6.153, -0.023, -10.372], [-3.069, 5.325, -10.373], [-6.155, 1.77, -9.776], [-1.542, -0.884, -9.768], [-3.082, 1.773, -9.766], [-4.611, 4.438, -9.762], [-6.149, -3.549, -9.748], [-1.541, 4.427, -9.749], [-4.612, -0.891, -9.747], [-6.154, 1.773, -7.89], [-1.539, -0.887, -7.885], [-3.079, 1.775, -7.884], [-4.614, 4.436, -7.88], [-6.152, -3.552, -7.873], [-1.539, 4.432, -7.872], [-4.613, -0.89, -7.871], [-1.54, 6.213, -7.242], [-6.151, 3.548, -7.24], [-4.615, 0.887, -7.24], [-1.54, 0.886, -7.239], [-3.074, -1.778, -7.238], [-3.078, 3.548, -7.236], [-6.151, -1.778, -7.231], [-1.538, 0.888, -5.352], [-3.076, 3.55, -5.35], [-6.151, -1.777, -5.346], [-1.538, 6.215, -5.353], [-3.074, -1.777, -5.351], [-4.614, 0.888, -5.352], [-6.151, 3.549, -5.353], [-6.151, -3.554, -4.721], [-1.539, 4.439, -4.721], [-4.613, -0.888, -4.721], [-6.151, 1.774, -4.722], [-1.538, -0.888, -4.722], [-3.076, 1.775, -4.721], [-4.614, 4.438, -4.721], [-6.152, -3.552, -2.836], [-1.538, 4.44, -2.836], [-4.614, -0.888, -2.836], [-6.152, 1.776, -2.836], [-1.538, -0.888, -2.836], [-3.076, 1.776, -2.836], [-4.614, 4.44, -2.836], [-4.614, -2.664, -2.205], [-6.152, 0.0, -2.205], [-3.076, 0.0, -2.205], [-4.614, 2.664, -2.205], [0.0, 0.0, -2.205], [-1.538, 2.664, -2.205], [-3.076, 5.327, -2.205], [-4.614, -2.664, -0.312], [-6.152, 0.0, -0.312], [-3.076, 0.0, -0.312], [-4.614, 2.664, -0.312], [0.0, 0.0, -0.312], [-1.538, 2.664, -0.312], [-3.076, 5.327, -0.312], [-6.152, -3.552, 0.312], [-1.538, 4.44, 0.312], [-4.614, -0.888, 0.312], [-6.152, 1.776, 0.312], [-1.538, -0.888, 0.312], [-3.076, 1.776, 0.312], [-4.614, 4.44, 0.312], [-6.152, -3.552, 2.199], [-1.538, 4.44, 2.199], [-4.614, -0.888, 2.199], [-6.152, 1.776, 2.199], [-1.538, -0.888, 2.199], [-3.076, 1.776, 2.199], [-4.614, 4.44, 2.199], [-1.538, 0.888, 2.83], [-3.076, 3.552, 2.83], [-6.152, -1.776, 2.83], [-1.538, 6.215, 2.83], [-3.076, -1.776, 2.83], [-4.614, 0.888, 2.83], [-6.152, 3.552, 2.83], [-1.534, 0.882, 4.729], [-3.071, 3.555, 4.727], [-6.152, -1.774, 4.738], [-1.544, 6.217, 4.729], [-3.075, -1.766, 4.733], [-4.621, 0.888, 4.727], [-6.146, 3.552, 4.729], [-6.147, -3.558, 5.345], [-1.538, 4.448, 5.354], [-4.615, -0.884, 5.356], [-6.162, 1.774, 5.345], [-1.537, -0.89, 5.367], [-3.076, 1.771, 5.326], [-4.607, 4.452, 5.338], [-3.078, 1.775, 7.204], [-4.607, 4.459, 7.226], [-6.148, -3.563, 7.237], [-6.167, 1.769, 7.242], [-1.533, 4.455, 7.258], [-4.61, -0.885, 7.263], [-1.533, -0.894, 7.294], [-4.622, 2.677, 7.779], [-1.538, 2.666, 7.814], [-3.073, 0.017, 7.874], [-4.616, -2.672, 7.872], [-6.14, -0.001, 7.899], [-7.683, 2.669, 7.907], [-3.078, 5.309, 7.922], [-4.646, 2.69, 9.622], [-1.563, 2.673, 9.671], [-4.64, -2.698, 9.761], [-3.076, 0.038, 9.794], [-6.109, -0.013, 9.839], [-7.677, 2.669, 9.852], [-3.092, 5.276, 9.875], [-3.134, 1.897, 10.291], [-6.083, 1.797, 10.372], [-1.558, -0.898, 10.385], [-4.546, -0.954, 10.444], [-6.224, -3.482, 10.458], [-4.698, 4.37, 10.463], [-1.465, 4.36, 10.463], [-1.608, 7.705, 12.391], [-2.702, 0.612, 12.412], [-3.05, 5.234, 12.416], [-6.013, 0.203, 12.498], [-4.566, 2.697, 12.552], [-0.728, 2.955, 12.671], [-4.044, -1.483, 12.776], [-4.773, -3.656, 13.011], [-2.74, 2.773, 14.446], [-1.421, 5.235, 14.656], [-4.418, 0.536, 14.735], [-2.031, -0.938, 14.617], [-4.588, 4.629, 14.742], [-0.659, 1.186, 14.805], [-6.189, 2.383, 14.872], [-5.516, -1.88, 14.965], [-3.1, 4.928, 16.839], [-2.39, 0.896, 16.844], [-5.001, -3.812, 17.055], [-5.872, 0.334, 17.045], [-1.954, 7.193, 16.932], [-1.183, 3.215, 16.919], [-3.6, -1.399, 16.931], [-4.245, 2.619, 16.895], [-2.692, 2.926, 19.164], [-2.034, -1.112, 19.159], [-6.162, 2.266, 19.035], [-5.479, -1.778, 18.999], [-1.55, 5.245, 19.123], [-0.814, 1.177, 19.115], [-4.679, 4.582, 19.099], [-3.926, 0.619, 19.117], [-2.32, 0.819, 21.416], [-3.182, 4.993, 21.401], [-5.819, 0.388, 21.161], [-5.067, -3.908, 21.176], [-0.989, 3.264, 21.279], [-1.84, 7.226, 21.331], [-4.221, 2.598, 21.315], [-3.969, -1.494, 21.228]]}, "structure_relaxed_in_r2scan": {"lattice_angstrom": [[-1.538, 7.991, 0.0], [-6.152, -5.327, 0.0], [0.766, 2.918, 39.657]], "species": ["Ru", "Ru", "Ru", "Ru", "Ta", "Ta", "Ta", "Ta", "Ta", "Ta", "Ru", "Ru", "Ru", "Ru", "Ru", "Si", "Si", "Si", "Si", "Si", "Si", "Si", "C", "C", "C", "C", "C", "C", "C", "Si", "Si", "Si", "Si", "Si", "Si", "Si", "C", "C", "C", "C", "C", "C", "C", "Si", "Si", "Si", "Si", "Si", "Si", "Si", "C", "C", "C", "C", "C", "C", "C", "Si", "Si", "Si", "Si", "Si", "Si", "Si", "C", "C", "C", "C", "C", "C", "C", "Si", "Si", "Si", "Si", "Si", "Si", "Si", "C", "C", "C", "C", "C", "C", "C", "Si", "Si", "Si", "Si", "Si", "Si", "Si", "C", "C", "C", "C", "C", "C", "C", "Si", "Si", "Si", "Si", "Si", "Si", "Si", "C", "C", "C", "C", "C", "C", "C", "Si", "Si", "Si", "Si", "Si", "Si", "Si", "C", "C", "C", "C", "C", "C", "C", "Si", "Si", "Si", "Si", "Si", "Si", "Si", "C", "C", "C", "C", "C", "C", "C", "Si", "Si", "Si", "Si", "Si", "Si", "Si", "Ta", "Ta", "Ta", "Ta", "Ru", "Ru", "Ru", "Si", "Ta", "Ru", "Ru", "Ta", "Ru", "Ru", "Ta", "Ta", "Ta", "Ta", "Ta", "Ta", "Ru", "Ru", "Ru", "Ru", "Ta", "Ta", "Ta", "Ta", "Ru", "Ru", "Ru", "Ru", "Ta", "Ta", "Ta", "Ta", "Ru", "Ru", "Ru", "Ru"], "cartesian_positions_angstrom": [[-2.924, 6.379, -16.189], [-5.858, 1.733, -16.248], [-4.727, -2.353, -16.189], [-1.974, 2.467, -16.209], [-6.808, -0.662, -16.172], [-3.544, 0.244, -15.966], [-4.229, 3.899, -16.0], [-6.234, -4.558, -16.106], [-3.065, -1.772, -14.094], [-1.436, 6.335, -14.066], [-1.689, 0.903, -13.864], [-6.09, 3.555, -13.887], [-6.164, -1.878, -13.847], [-2.925, 3.69, -13.8], [-4.823, 0.877, -13.754], [-4.493, 2.7, -12.323], [-1.517, 2.595, -12.265], [-6.224, -5.238, -12.296], [-3.193, -0.004, -12.26], [-4.562, -2.662, -12.253], [-6.231, -0.158, -12.239], [-2.981, 5.411, -12.228], [-4.602, 2.674, -10.424], [-6.158, -5.306, -10.407], [-1.537, 2.655, -10.381], [-3.089, 0.004, -10.377], [-4.61, -2.666, -10.374], [-6.157, -0.028, -10.371], [-3.064, 5.338, -10.359], [-6.151, 1.777, -9.81], [-1.54, -0.874, -9.764], [-3.08, 1.778, -9.765], [-4.605, 4.441, -9.768], [-6.149, -3.548, -9.752], [-1.541, 4.43, -9.743], [-4.613, -0.894, -9.747], [-6.151, 1.777, -7.902], [-1.538, -0.882, -7.875], [-3.08, 1.777, -7.876], [-4.611, 4.437, -7.877], [-6.152, -3.55, -7.867], [-1.54, 4.434, -7.862], [-4.613, -0.891, -7.864], [-1.536, 6.218, -7.252], [-6.15, 3.549, -7.251], [-4.618, 0.889, -7.249], [-1.541, 0.891, -7.242], [-3.073, -1.777, -7.244], [-3.078, 3.549, -7.239], [-6.152, -1.776, -7.235], [-1.538, 0.889, -5.349], [-3.078, 3.55, -5.347], [-6.152, -1.777, -5.345], [-1.537, 6.216, -5.355], [-3.075, -1.776, -5.35], [-4.616, 0.889, -5.353], [-6.15, 3.548, -5.354], [-6.15, -3.554, -4.724], [-1.539, 4.44, -4.724], [-4.614, -0.888, -4.725], [-6.152, 1.774, -4.725], [-1.537, -0.888, -4.725], [-3.077, 1.775, -4.724], [-4.615, 4.439, -4.724], [-6.152, -3.552, -2.836], [-1.538, 4.44, -2.836], [-4.614, -0.888, -2.836], [-6.152, 1.776, -2.836], [-1.538, -0.888, -2.836], [-3.076, 1.776, -2.836], [-4.614, 4.44, -2.836], [-4.614, -2.664, -2.205], [-6.152, 0.0, -2.205], [-3.076, 0.0, -2.205], [-4.614, 2.664, -2.205], [0.0, 0.0, -2.205], [-1.538, 2.664, -2.205], [-3.076, 5.327, -2.205], [-4.614, -2.664, -0.312], [-6.152, 0.0, -0.312], [-3.076, 0.0, -0.312], [-4.614, 2.664, -0.312], [0.0, 0.0, -0.312], [-1.538, 2.664, -0.312], [-3.076, 5.327, -0.312], [-6.152, -3.552, 0.312], [-1.538, 4.44, 0.312], [-4.614, -0.888, 0.312], [-6.152, 1.776, 0.312], [-1.538, -0.888, 0.312], [-3.076, 1.776, 0.312], [-4.614, 4.44, 0.312], [-6.152, -3.552, 2.199], [-1.538, 4.44, 2.199], [-4.614, -0.888, 2.199], [-6.152, 1.776, 2.199], [-1.538, -0.888, 2.199], [-3.076, 1.776, 2.199], [-4.614, 4.44, 2.199], [-1.538, 0.888, 2.83], [-3.076, 3.552, 2.83], [-6.152, -1.776, 2.83], [-1.538, 6.215, 2.83], [-3.076, -1.776, 2.83], [-4.614, 0.888, 2.83], [-6.152, 3.552, 2.83], [-1.534, 0.878, 4.721], [-3.071, 3.556, 4.722], [-6.151, -1.775, 4.734], [-1.543, 6.215, 4.722], [-3.075, -1.767, 4.726], [-4.62, 0.885, 4.72], [-6.149, 3.55, 4.725], [-6.15, -3.559, 5.347], [-1.536, 4.448, 5.359], [-4.614, -0.886, 5.36], [-6.162, 1.769, 5.346], [-1.535, -0.892, 5.369], [-3.074, 1.77, 5.324], [-4.609, 4.452, 5.34], [-3.077, 1.771, 7.19], [-4.607, 4.458, 7.218], [-6.15, -3.563, 7.232], [-6.17, 1.764, 7.235], [-1.532, 4.454, 7.261], [-4.606, -0.889, 7.258], [-1.529, -0.896, 7.287], [-4.622, 2.672, 7.767], [-1.543, 2.663, 7.822], [-3.069, 0.015, 7.874], [-4.617, -2.678, 7.879], [-6.132, -0.005, 7.908], [-7.681, 2.671, 7.912], [-3.078, 5.309, 7.925], [-4.65, 2.684, 9.592], [-1.576, 2.672, 9.671], [-4.638, -2.704, 9.756], [-3.069, 0.034, 9.773], [-6.089, -0.023, 9.838], [-7.672, 2.676, 9.858], [-3.087, 5.289, 9.875], [-3.153, 1.896, 10.296], [-6.067, 1.795, 10.373], [-1.561, -0.886, 10.393], [-4.52, -0.969, 10.476], [-6.234, -3.454, 10.486], [-4.698, 4.35, 10.453], [-1.458, 4.369, 10.482], [-1.594, 7.758, 12.367], [-2.674, 0.676, 12.459], [-3.084, 5.262, 12.423], [-6.008, 0.244, 12.532], [-4.522, 2.757, 12.541], [-0.719, 2.993, 12.674], [-4.022, -1.414, 12.804], [-4.755, -3.6, 13.044], [-2.73, 2.856, 14.506], [-1.384, 5.306, 14.656], [-4.31, 0.629, 14.735], [-1.948, -0.907, 14.652], [-4.573, 4.693, 14.751], [-0.622, 1.26, 14.8], [-6.174, 2.408, 14.913], [-5.484, -1.778, 15.005], [-3.079, 4.985, 16.878], [-2.397, 0.975, 16.878], [-5.006, -3.708, 17.1], [-5.825, 0.355, 17.091], [-1.916, 7.272, 16.951], [-1.171, 3.279, 16.936], [-3.548, -1.336, 16.942], [-4.293, 2.696, 16.917], [-2.725, 2.982, 19.183], [-1.954, -1.031, 19.195], [-6.176, 2.314, 19.05], [-5.434, -1.691, 19.029], [-1.532, 5.275, 19.161], [-0.801, 1.279, 19.125], [-4.669, 4.669, 19.136], [-3.902, 0.678, 19.139], [-2.324, 0.957, 21.442], [-3.119, 4.971, 21.474], [-5.799, 0.319, 21.149], [-5.034, -3.699, 21.14], [-1.013, 3.308, 21.345], [-1.787, 7.316, 21.337], [-4.366, 2.642, 21.325], [-3.702, -1.358, 21.308]]}}], "notes_on_the_results": {"notes": ["the relaxation of cell 3 stopped before it had settled, so those values aren't a fully relaxed interface's", "the search could add or remove atoms at the chemical potentials given, as if from a reservoir, and the interface energy includes what that gained; had the two crystals been their only source, with pure elements left over, the same cells would give 1.54 J/m², or less if those elements reacted in turn", "the learned potential has this contact's own cell up to 4% from r²SCAN's, so its choice of cells, and the strain energy that the interface energy rests on, are less sure"]}, "run_times": ["structure search with the learned potential PET-MAD, 4 runs (188 to 221 atoms): 828 to 1,334 s each on 16 vCPUs (AMD EPYC).", "r²SCAN relaxation in our DFT code, 4 runs (188 to 221 atoms): 362 to 1,554 s each on 16 vCPUs (AMD EPYC).", "r²SCAN single point in our DFT code (188 atoms): 1,028 s on 16 vCPUs (AMD EPYC).", "r²SCAN single point in our DFT code, 3 runs (188 to 221 atoms): 198 to 284 s each on 16 vCPUs (AMD EPYC, Intel Xeon)."]}